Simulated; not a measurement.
{"formula": "Cu2Hg2SF6", "space_group": "Fd-3m", "property": "Bader charges", "method": {"name": "r²SCAN, with Bader's analysis of the density", "program": "our DFT code", "known_error": "In our tests on over 100 crystals, our DFT code's and VASP's mean charges of an element differed by 0.01 e in the median, and by about 0.3 e at most, in perchlorates, where our DFT code's match a calculation with all the electrons."}, "notes": ["A Bader charge is not an oxidation state: in a salt it's usually smaller, and in an alloy it also counts how the atoms share the space.", "Our own script averages the atoms' charges, and gives any maximum of the density on a bond between two like atoms of a non-metal or metalloid to those atoms.", "Electrons between the atoms, as in an electride, count as an atom's unless the density has a maximum there.", "The values leave out spin–orbit coupling.", "The remaining notes are on the crystal's structure and ground state.", "Without a U, r²SCAN can turn an insulating oxide or halide with moments into a metal.", "r²SCAN can give a metal moments that are too large, or that the real one lacks, and can choose the wrong order."], "caution": "The crystal's structure or ground state is in some doubt; see the notes after the results.", "structure": {"origin_choice": 2, "cell": {"a": 10.74}, "sites": [["Cu", "16c", 0, 0, 0], ["Hg", "16d", 0.5, 0.5, 0.5], ["S", "8b", 0.375, 0.375, 0.375], ["F", "48f", 0.3174, 0.125, 0.125]], "relaxed_in": "r²SCAN", "starting_structure": "a measured one from the Crystallography Open Database"}, "values": {"mean_charges_e": {"Cu": 1.41, "Hg": 0.97, "S": -0.34, "F": -0.74}, "mean_basin_volumes_Å3": {"Cu": 8.9, "Hg": 19.3, "S": 19.4, "F": 13.2}}, "ground_state": {"method": "r²SCAN", "program": "our DFT code", "energy_above_hull_meV_per_atom": 7, "magnetic_order": "ferromagnetic", "kind_of_order_is_decided_in_this_method": false}, "notes_on_the_results": {"notes": ["The remaining notes are on the crystal's structure and ground state.", "The magnetic order is undecided, since the lowest states are too close to rank with confidence.", "The Cu ions lie on a symmetry axis and, by a rough count from the net moment, may have their d level partly filled, and no run started from a Jahn–Teller distortion that alternates from ion to ion. So r²SCAN could have missed a gap that needs such a distortion, or an order of the orbitals or charges."]}, "run_times": {"this_property": ["Our DFT code, r²SCAN single point with Bader charges (22 atoms, 8×8×8 k-mesh, spin-polarised): 40 s on 16 vCPUs (AMD EPYC)."]}}